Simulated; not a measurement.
{"formula": "RbMgH2F", "space_group": "P4/mmm", "property": "relaxed structure and formation energy", "method": {"name": "r²SCAN", "program": "dft", "known_error": "On compounds other than oxides and halides in our tests, it missed measured formation enthalpies by 0.06 eV per atom and volumes by 1.6% on average. Its competing phases and elements may have used any of our builds. Put on one zero, their energies agreed within 0.13 meV per atom in nine of ten, but about one magnetic run in fifty ended in another state."}, "notes": ["A learned potential took the relaxation's first steps, and DFT finished it. No distortion of lower symmetry was looked for, except any that an order of spins or orbitals brings, so the crystal may be unstable against one.", "The hull is built from a list of measured and predicted phases of these elements, in the same method. Most of those were relaxed by a learned potential and then loosely by DFT, which in a few left the potential's cell as it was.", "The formation energy leaves out zero-point energy, which matters with so much hydrogen.", "The formation energy is relative to bcc Rb, hcp Mg, H₂ molecules and F₂ molecules.", "Our list of phases has no other structure of this formula, so none was compared.", "The gap in r²SCAN is typically 20 to 30% too narrow, by our tests."], "values": {"formation_energy_eV_per_atom": -1.38, "energy_above_hull_meV_per_atom": 25, "cohesive_energy_eV_per_atom": 2.98, "band_gap_eV": 3.39, "gap_is_direct": false, "least_direct_gap_eV": 4.51, "density_g_per_cm3": 3.19, "volume_Å3_per_atom": 13.63, "magnetic_order": "none", "dimensions_of_bonding": 3, "is_polar": false, "nearest_neighbours_Å": {"Mg–H": 2.04, "Mg–F": 2.05, "Rb–F": 2.88}, "neighbours": {"Rb": "4 F at 2.88 Å and 8 H at 2.89 Å [RbF₄H₈ cuboctahedron]", "Mg": "4 H at 2.04 Å and 2 F at 2.05 Å (F–Mg–F 180°) [MgH₄F₂ octahedron]", "H": "2 Mg at 2.04 Å (180° apart) and 4 Rb at 2.89 Å", "F": "2 Mg at 2.05 Å (180° apart) and 4 Rb at 2.88 Å"}, "shortest_distances_of_other_pairs_Å": {"Rb–Mg": 3.54}, "lowest_mixture_of_other_formulas": [{"formula": "RbMgH3", "space_group": "P6_3/mmc", "share_of_atoms": 0.667, "formation_energy_eV_per_atom": -0.337, "structure_is_from": "the Materials Project"}, {"formula": "RbMgF3", "space_group": "Pm-3m", "share_of_atoms": 0.333, "formation_energy_eV_per_atom": -3.541, "structure_is_from": "the Materials Project"}], "energy_above_that_mixture_meV_per_atom": 25}, "structure": {"cell": {"a": 4.078, "c": 4.098}, "sites": [["Rb", "1a", 0, 0, 0], ["Mg", "1d", 0.5, 0.5, 0.5], ["H", "2e", 0, 0.5, 0.5], ["F", "1c", 0.5, 0.5, 0]], "relaxed_in": "r²SCAN", "before_relaxation": {"source": "a calculated one from the Alexandria database", "space_group": "P4/mmm", "cell": {"a": 4.117, "c": 4.155}, "sites": [["Rb", "1a", 0, 0, 0], ["Mg", "1d", 0.5, 0.5, 0.5], ["H", "2e", 0, 0.5, 0.5], ["F", "1c", 0.5, 0.5, 0]]}}, "notes_on_the_results": {"notes": ["Through its 4 H and 2 F, Mg shares corners with 6 Mg (Mg–H/F–Mg 180°). That count leaves out Rb.", "No moments survive from a start with parallel spins.", "The band gap is indirect, from Z to M. The least direct gap lies at M."]}, "run_times": {"relaxation_and_ground_state": ["The learned potential PET-MAD, first guess at the structure, which DFT may not use (5 atoms): 17 s on 4 vCPUs (AMD EPYC).", "r²SCAN single point, 2 runs (5 atoms): 7 s (128 k-points, spin-polarised) and 7 s (588 k-points) on 4 vCPUs (Intel Xeon).", "r²SCAN relaxation (5 atoms, 128 k-points, 5 steps): 13 s on 4 vCPUs (Intel Xeon).", "r²SCAN single point with band energies, 3 runs (5 atoms, 128 k-points): from 6 s (bands at 19 k-points) to 9 s (bands at 99 k-points) on 4 vCPUs (Intel Xeon), summing to 21 s.", "Together these used 4.3 vCPU-minutes."]}}